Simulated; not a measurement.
{"formula": "CoGa2Al", "space_group": "Cmcm", "property": "plasma frequency and Fermi velocity", "method": {"name": "r²SCAN", "program": "The DFT code and BoltzTraP2 26.3.1", "known_error": "In our tests on 28 metals, its plasma frequencies missed the measured ones by 13% in the median and were mostly too high, most of all in the magnets Fe and FeSn, at 1.7 and 2.6 times the measured."}, "notes": ["BoltzTraP2 interpolated the bands from 736 irreducible k-points. The sums over the Fermi surface are at 300 K, without spin–orbit coupling. The plasma frequency is Drude's, unscreened. All electrons are taken to have one mean free path λ, which isn't calculated. Correlations that make electrons heavier are left out.", "These are the figures of the magnetic order that is given, and can change much with that order.", "The remaining notes are on the crystal's structure and ground state.", "r²SCAN puts the magnetic metals Cr, Fe and Co too low in energy beside many of their compounds, so one that has been made can seem unstable, most of all where that element is among its competing phases.", "r²SCAN can give a metal moments that are too large, or that the real one lacks, and can choose the wrong order."], "structure": {"cell": {"a": 3.064, "b": 9.016, "c": 8.043}, "sites": [["Co", "4c", 0, 0.235, 0.25], ["Ga", "8f", 0, 0.3619, 0.5395], ["Al", "4c", 0, 0.9522, 0.25]], "relaxed_in": "r²SCAN", "starting_structure": "a calculated one from the Alexandria database"}, "values": {"plasma_frequency_eV": 3.58, "rms_fermi_velocity_1e5_m_per_s": 5.12, "resistivity_times_mean_free_path_1e-16_ohm_m2": 21.1, "lowest_plasma_frequency_eV": 3.49, "highest_plasma_frequency_eV": 3.7, "resistivity_times_mean_free_path_along_best_axis_1e-16_ohm_m2": 20.5, "resistivity_times_mean_free_path_along_worst_axis_1e-16_ohm_m2": 21.9}, "ground_state": {"method": "r²SCAN", "program": "dft", "energy_above_hull_meV_per_atom": 87, "magnetic_order": "antiferromagnetic"}, "notes_on_the_results": {"notes": ["The plasma frequency is 3.70 eV along b, 3.56 along a and 3.49 along c, with a root mean square of 3.58. On their own k-mesh, these sums have 0.26 states per eV and atom at the Fermi level.", "The resistivity times λ is 20.5 × 10⁻¹⁶ Ω m² along b, 21.1 along a and 21.9 along c, with a harmonic mean of 21.1."]}, "run_times": {"this_property": ["r²SCAN single point with band energies, 5 runs (8 atoms, 768 k-points, spin-polarised): from 21 s (bands at 120 k-points) to 46 s (bands at 736 k-points) on 16 vCPUs (AMD EPYC), summing to 2.5 min.", "BoltzTraP2, band interpolation and Boltzmann transport, 3 runs (8 atoms, 8 bands): from 7 s (120 irreducible k-points) to 10 s (736 irreducible k-points) on 4 vCPUs (AMD EPYC), summing to 25 s.", "Together these used 42 vCPU-minutes."]}}